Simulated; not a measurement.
{"material": "amorphous Al₅₀Y₅₀ oxide", "nominal_atomic_percent": {"Al": 20.0, "O": 60.0, "Y": 20.0}, "how_its_cells_were_made": "The learned potential PET-MAD-S 1.6 cooled 6 melts of about 100 atoms (starting temperature 3400 to 4000 K) at 74 to 88 K/ps, with its pressure corrected to DFT's, to 45% of their starting temperature, and then to 300 K in a few ps. VASP, in r²SCAN+rVV10 without spin, then relaxed each glass's atoms and volume at 0 K. Springs kept the hot anions from pairing. So fast a quench leaves more disorder than a real glass has, and the composition may really crystallise or unmix.", "cell": "Number 1 of 6. One cell's values scatter about the glass's.", "atoms_in_the_cell": {"Al": 20, "O": 60, "Y": 20}, "structure": {"method": "A learned potential's quench, last relaxed in r²SCAN+rVV10 by our DFT code.", "cubic_cell_side_angstrom": 10.756, "positions_angstrom": {"Al": [[4.29, 6.32, 1.56], [8.37, 8.56, 6.96], [8.28, 10.28, 2.13], [1.68, 8.62, 4.73], [6.49, 4.54, 10.5], [5.54, 0.88, 2.46], [0.64, 10.54, 6.43], [6.12, 2.49, 6.54], [1.97, 1.25, 0.89], [0.27, 3.59, 0.95], [8.51, 2.97, 8.19], [5.67, 10.53, 7.69], [6.96, 7.35, 9.3], [9.15, 3.97, 3.06], [5.05, 5.16, 7.96], [5.88, 10.02, 10.49], [2.68, 4.36, 6.1], [5.92, 3.93, 2.48], [4.06, 6.4, 4.34], [0.67, 8.32, 8.08]], "O": [[3.41, 5.42, 7.36], [7.84, 9.43, 5.34], [4.92, 0.13, 0.94], [7.24, 9.78, 7.8], [2.82, 1.73, 10.16], [0.3, 1.83, 0.82], [3.23, 2.86, 5.35], [10.29, 0.91, 5.64], [7.26, 7.02, 3.76], [0.39, 7.4, 4.85], [1.97, 10.25, 0.7], [4.71, 10.07, 9.13], [7.07, 9.14, 2.49], [5.3, 6.79, 5.6], [5.62, 6.8, 8.32], [5.9, 4.21, 6.76], [9.49, 7.45, 2.05], [10.02, 9.36, 7.15], [9.75, 5.26, 4.11], [5.27, 1.53, 7.75], [6.41, 3.11, 0.86], [0.57, 6.82, 0.37], [3.74, 7.57, 0.46], [1.14, 3.97, 6.77], [2.45, 8.03, 8.85], [5.97, 1.46, 5.15], [3.28, 7.96, 4.91], [9.38, 2.32, 3.52], [2.37, 1.51, 2.58], [9.7, 10.16, 3.17], [0.83, 3.97, 2.55], [0.79, 4.27, 10.15], [9.52, 1.75, 9.03], [9.09, 10.36, 0.58], [4.95, 4.35, 9.54], [7.87, 2.35, 6.7], [1.7, 10.46, 4.81], [4.76, 9.8, 6.38], [5.79, 5.44, 1.25], [6.59, 8.45, 10.62], [7.32, 0.98, 2.4], [2.51, 5.4, 4.62], [4.69, 10.42, 3.49], [7.57, 5.95, 10.26], [6.93, 0.61, 10.05], [8.54, 7.82, 8.7], [1.57, 8.43, 2.8], [4.87, 2.48, 2.7], [7.42, 4.14, 3.36], [4.88, 4.91, 3.64], [8.54, 6.93, 6.17], [0.28, 9.37, 9.51], [9.56, 4.34, 7.98], [0.33, 6.62, 8.13], [2.86, 5.33, 1.59], [1.49, 0.74, 7.71], [7.38, 3.34, 9.45], [4.64, 7.42, 2.89], [9.31, 4.04, 1.2], [1.65, 8.96, 6.71]], "Y": [[3.01, 3.61, 3.18], [7.34, 7.15, 1.63], [8.23, 0.99, 4.92], [5.89, 8.73, 4.45], [8.33, 2.02, 0.44], [3.48, 9.2, 1.98], [10.47, 5.61, 6.25], [7.01, 5.46, 5.14], [3.8, 7.84, 7.07], [8.99, 10.3, 9.13], [2.45, 10.26, 9.27], [3.8, 0.76, 5.18], [9.77, 5.83, 9.67], [0.77, 6.21, 2.81], [9.15, 8.06, 4.16], [2.33, 6.21, 10.09], [5.07, 2.05, 9.95], [0.13, 8.93, 1.0], [0.77, 2.71, 8.48], [0.38, 1.11, 3.57]]}}, "density": {"method": "The volume that VASP's r²SCAN+rVV10 gave after the learned potential's quench.", "known_error": "It was 4% from the measured density (root mean square) in 45 oxide glasses and dense films.", "g_per_cm3": 4.37}, "thermal_conductivity": {"method": "Calculated by the harmonic theory of Allen and Feldman, in r²SCAN+rVV10 without spin, by our plane-wave PAW DFT code. That relaxed the cell's atoms again at its volume, to 0.003 eV/Å, and found its force constants by perturbation theory, at 500 eV and Γ. They were interpolated to 4×4×4 wavevectors, with the long-ranged forces of the Born charges. A mode's diffusivity sums its couplings to the others by the heat flux, and we gave that sum's delta function a Gaussian's standard deviation of 1.2 meV, which is four spacings of the lower half of the modes. The modes have Bose–Einstein statistics, and the structure is frozen at every temperature. Anharmonicity, the long free paths of sound waves, any electrons' heat and a film's interfaces are left out.", "known_error": "It usually reads low, and it failed its check on films. For about 55 bulk oxide glasses at room temperature, it gave a median 0.8 of the measured value, and 0.65 to 1.1 for eight in ten. About a quarter of those were measured as diffusivities, which we multiplied by our own heat capacities. For 19 oxide and nitride films the median was 0.8 too, but that range was 0.5 to 1.6, and it predicted the changes between one laboratory's films no better than assuming none. In–Zn and In–Ga–Zn oxides read 0.45 to 0.75, and no oxide of Hf or Zr could be checked. Other temperatures are nearly unchecked, and the cold values can be much lower still, as Si₃N₄'s was at 100 K.", "at_300_k_w_per_m_k": 0.969, "along_x_y_and_z_at_300_k_w_per_m_k": [0.934, 0.962, 1.01], "by_temperature_w_per_m_k": {"100 K": 0.465, "150 K": 0.661, "200 K": 0.8, "250 K": 0.899, "300 K": 0.969, "400 K": 1.06, "500 K": 1.11, "600 K": 1.14}}, "dielectric_response": {"method": "Perturbation theory in r²SCAN+rVV10 by our DFT code, on a shifted 2×2×2 mesh, with the ions' part from the harmonic modes at Γ. One soft mode can dominate that part in a cell.", "known_error": "These weren't themselves checked against measurements. In 356 oxide cells both constants were a median 2% above those of a method in VASP, whose static constant erred by about 25% against measured oxides. That one was 1.6 to 1.8 times too high for five of nine films with much La or Zr, and only 0.4 to 0.6 of the four highest measured constants, those of Nb₂O₅, SrTa₂O₆, LaLuO₃ and a bismuth borate.", "electronic_dielectric_constant": 3.44, "static_dielectric_constant": 14.3, "mean_born_charges_e": {"Al": 2.69, "O": -2.12, "Y": 3.66}}, "run_times": ["r²SCAN+rVV10 relaxation, perturbation theory with a field and Allen–Feldman sums in our DFT code (100 atoms): 470 s on 16 vCPUs (AMD EPYC)."]}